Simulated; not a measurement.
{"material": "amorphous SiO₂/largely crystalline HfO₂ with an oxide layer of 75% La and 25% Zr", "family": "dipole layers between amorphous silica and largely crystalline hafnia", "design": {"dopant": "La", "codopant": "Zr", "share": 25}, "added_cations_1e14_per_cm2": {"La": 5.44, "Zr": 1.81}, "method": "Learned potentials made this structure. NEP89 quenched the two films, and PET-MAD relaxed them, and then, with every mass set to 25 u, melted the middle of the stack at 5000 K, held it at 3200 K for 4.5 ps, cooled it to 1400 K in 9 ps and then to 100 K, and relaxed it. r²SCAN at 500 eV (PAW, Γ point, dipole correction) then relaxed it for up to 12 steps, towards 0.12 eV/Å. Atoms tagged 0 stayed where the potentials put them, and those tagged 2 moved as one body. The undoped stacks' and crystalline oxides' values were calculated beforehand in the DFT code, with the same PAW files. A threshold shift is the vacuum step of a blank, which is the same stack with a layer of HfO₂, less this stack's.", "check_against_measurements": "This method missed its check: for six elements, differences between mean shifts were 0.32 V off, where 0.25 was allowed and predicting no change gives 0.44. That supports a large change's direction, and not its size. The other quantities are unchecked. No measured shift was compared for Zr.", "limits": "There is no silicon channel, gate metal or fixed charge, and the layer was put at the interface by hand. The potentials have no explicit long-range electrostatics. PET-MAD's energies favour large dipoles more than r²SCAN's do, so it probably exaggerates differences between layers. The slab's free faces can set its gap. The melt's height is fixed by an assumed volume for each oxide, which the added thickness mostly repeats.", "note": "This is one small glass. Its step scatters from glass to glass by 0.6 to 1.2 V, depending on the layer, so only the mean of many is a prediction. A state's shares are as the DFT code divides it among the atoms, and another division would give other shares.", "zero_of_the_shifts": "The blank only adds HfO₂ to HfO₂, which should shift nothing, yet its vacuum step lies 0.26 ± 0.05 V from that of the stack with no layer, for an unknown cause. So the zero of these shifts is unsure by about that much, and those from the blank were mostly more negative than the measured ones.", "threshold_shift_of_all_cells_V": {"mean": -0.582, "standard_error": 0.071, "cells": 128, "mean_from_the_stack_with_no_layer": -0.317}, "r2SCAN": {"vacuum_step_hafnia_less_silica_eV": -0.898, "slab_gap_eV": 3.246, "highest_filled_state_shares": {"O": 0.94, "Si": 0.03, "Hf": 0.0, "La": 0.03, "Zr": 0.0}, "lowest_empty_state_shares": {"O": 0.48, "Si": 0.52, "Hf": 0.0, "La": 0.01, "Zr": 0.0}, "threshold_shift_V": -0.622, "largest_force_left_eV_per_angstrom": 0.119, "dopants": {"La": {"effective_coordination_number": 5.24, "oxygen_bond_angstrom": 2.414, "share_of_its_oxygens_on_Si": 0.63, "share_of_its_oxygens_on_Hf": 0.43}, "Zr": {"effective_coordination_number": 4.19, "oxygen_bond_angstrom": 2.028, "share_of_its_oxygens_on_Si": 0.3, "share_of_its_oxygens_on_Hf": 0.5}}, "Si_O_Si_bridges": 38, "oxygens_on_one_Si": 19, "O_O_bonds": 0}, "structure_from_the_learned_potentials": {"cell_angstrom": [10.5, 10.5, 30.0], "elements": "O Si O Si O O O Si O O Si Si O O Si Si O Si O Si O O O O O O Si O O Si Si O Si O O O O O O O O O Si O Si Si Si Si O O O O O O O O Si Si O O O O Si Si O O Si O O O O Si O O Hf O Hf O O O O O O O Hf Hf O Hf O O O O O O O O O O O Hf O Hf O O O Hf Hf O Hf O Hf O O O O Hf O O O O O Hf Hf Hf O Hf O Hf O O O O O Hf Hf O Hf Hf Hf O Hf O Hf O O O O La O Zr Zr O La La La La O O O O La O O O O", "tags": "100110101110011100010110001110011100100000011001011110001000101100111110121121111111111222122111222222212111222122212121222111112221211222211122111111111111111111111", "positions_angstrom": [[6.331, 1.802, 12.433], [8.084, 5.656, 6.812], [2.458, 1.23, 8.008], [0.594, 2.851, 13.609], [4.429, 6.485, 10.114], [4.621, 7.228, 5.717], [2.257, 2.919, 10.116], [8.967, 0.831, 7.396], [1.192, 4.065, 14.512], [4.626, 9.465, 14.53], [2.264, 1.708, 11.232], [7.81, 8.662, 7.014], [7.625, 8.585, 8.647], [7.576, 6.566, 16.358], [1.019, 4.615, 16.04], [6.262, 8.89, 9.448], [8.011, 5.58, 8.44], [2.859, 3.557, 5.979], [8.404, 7.239, 6.485], [9.108, 4.88, 12.463], [5.014, 1.647, 7.455], [8.385, 7.153, 10.667], [9.746, 6.129, 13.249], [6.356, 9.006, 6.382], [0.539, 3.223, 8.177], [4.599, 8.04, 8.18], [4.05, 7.922, 14.612], [9.105, 4.808, 10.818], [6.626, 8.889, 10.981], [5.016, 5.669, 6.131], [3.93, 6.607, 8.607], [4.389, 7.431, 16.167], [1.265, 7.349, 9.54], [10.41, 1.738, 14.51], [9.648, 1.973, 6.448], [4.716, 5.544, 7.709], [1.141, 0.616, 10.748], [10.43, 6.488, 9.164], [6.643, 5.344, 6.047], [5.637, 10.237, 8.97], [2.336, 6.854, 8.364], [2.965, 3.714, 7.59], [6.07, 1.26, 8.602], [4.595, 3.76, 11.75], [5.624, 10.329, 15.455], [10.417, 3.417, 6.658], [4.815, 8.59, 6.651], [8.26, 8.578, 11.419], [9.85, 0.458, 8.691], [9.383, 9.621, 10.852], [7.056, 9.541, 15.363], [1.768, 2.384, 12.613], [1.783, 6.961, 10.993], [3.967, 4.629, 5.384], [7.546, 1.38, 7.954], [0.984, 8.976, 9.256], [8.536, 9.822, 16.031], [3.644, 0.997, 6.866], [3.87, 9.921, 6.436], [9.304, 4.615, 6.427], [3.812, 1.253, 11.379], [1.226, 3.705, 5.675], [8.994, 5.992, 9.719], [5.162, 2.29, 11.424], [8.76, 9.914, 6.608], [3.258, 1.998, 5.619], [0.102, 10.172, 9.899], [8.212, 8.504, 12.982], [5.841, 2.158, 9.901], [6.412, 2.356, 18.724], [5.796, 1.44, 15.215], [2.073, 2.758, 8.543], [1.381, 9.039, 16.887], [3.198, 9.031, 22.794], [8.27, 2.102, 17.903], [10.096, 7.42, 18.893], [1.446, 7.917, 23.08], [9.792, 9.564, 15.068], [4.907, 6.936, 13.626], [3.104, 4.591, 19.004], [2.714, 9.96, 19.44], [8.415, 2.388, 20.908], [5.02, 2.45, 20.918], [4.973, 5.055, 20.954], [3.435, 1.043, 20.413], [3.263, 6.168, 20.488], [5.138, 10.436, 20.301], [10.197, 0.004, 24.182], [8.445, 4.101, 24.608], [4.944, 4.101, 24.616], [1.474, 5.007, 20.791], [8.448, 1.295, 24.557], [1.448, 9.355, 24.606], [4.784, 7.65, 20.944], [7.83, 0.363, 18.863], [1.44, 7.599, 20.88], [10.196, 9.031, 22.793], [8.445, 9.353, 24.608], [4.946, 6.544, 24.559], [3.198, 5.251, 24.184], [10.193, 1.254, 22.598], [3.198, 0.0, 24.185], [1.443, 6.545, 24.551], [8.391, 10.212, 21.068], [1.442, 1.297, 24.555], [9.931, 1.063, 20.554], [10.361, 6.272, 20.538], [10.139, 2.078, 18.712], [6.696, 0.002, 24.185], [3.199, 3.781, 22.794], [8.444, 2.666, 23.082], [8.497, 7.305, 20.933], [6.692, 3.782, 22.795], [3.198, 1.254, 22.602], [4.947, 9.352, 24.612], [1.211, 3.629, 19.236], [6.691, 6.505, 22.603], [2.846, 1.615, 15.816], [6.694, 9.033, 22.792], [1.416, 2.122, 20.731], [10.196, 6.503, 22.598], [8.445, 7.917, 23.082], [6.695, 5.25, 24.186], [1.329, 8.615, 18.793], [7.191, 4.967, 19.246], [8.613, 8.941, 19.38], [10.181, 5.515, 16.242], [3.79, 5.828, 17.266], [1.449, 4.103, 24.608], [3.197, 6.504, 22.601], [4.95, 1.295, 24.561], [3.589, 2.086, 18.71], [8.448, 6.542, 24.552], [5.212, 3.931, 19.28], [6.499, 6.504, 20.446], [10.197, 3.779, 22.793], [4.946, 7.914, 23.084], [1.448, 2.665, 23.081], [10.197, 5.251, 24.182], [10.492, 9.98, 19.49], [6.763, 1.081, 20.502], [6.839, 8.058, 19.17], [4.945, 2.664, 23.085], [6.695, 1.256, 22.601], [1.212, 3.478, 17.163], [2.168, 5.751, 16.106], [10.048, 4.782, 19.144], [7.72, 2.38, 14.024], [5.033, 10.452, 16.98], [8.507, 5.411, 17.531], [4.383, 2.013, 16.797], [7.635, 4.642, 13.162], [0.452, 7.559, 14.91], [0.847, 0.783, 16.395], [3.476, 5.732, 12.002], [4.769, 8.789, 18.6], [9.823, 3.421, 12.762], [4.789, 4.04, 17.066], [8.764, 8.997, 17.358], [2.786, 7.17, 18.657], [7.22, 6.826, 14.153], [8.096, 3.668, 16.678], [2.527, 7.833, 14.12], [5.064, 6.192, 18.78], [8.548, 0.967, 16.288]]}, "structure_after_r2SCAN": {"cell_angstrom": [10.5, 10.5, 30.0], "elements": "O Si O Si O O O Si O O Si Si O O Si Si O Si O Si O O O O O O Si O O Si Si O Si O O O O O O O O O Si O Si Si Si Si O O O O O O O O Si Si O O O O Si Si O O Si O O O O Si O O Hf O Hf O O O O O O O Hf Hf O Hf O O O O O O O O O O O Hf O Hf O O O Hf Hf O Hf O Hf O O O O Hf O O O O O Hf Hf Hf O Hf O Hf O O O O O Hf Hf O Hf Hf Hf O Hf O Hf O O O O La O Zr Zr O La La La La O O O O La O O O O", "tags": "100110101110011100010110001110011100100000011001011110001000101100111110121121111111111222122111222222212111222122212121222111112221211222211122111111111111111111111", "positions_angstrom": [[6.262, 1.557, 12.394], [8.084, 5.656, 6.812], [2.458, 1.23, 8.008], [0.528, 2.44, 13.508], [4.423, 6.451, 10.106], [4.621, 7.228, 5.717], [2.237, 2.868, 10.129], [8.967, 0.831, 7.396], [1.017, 3.638, 14.478], [4.533, 8.91, 14.464], [2.279, 1.582, 11.178], [7.81, 8.662, 7.014], [7.625, 8.585, 8.647], [7.33, 5.919, 16.186], [0.823, 4.11, 16.011], [6.258, 8.884, 9.444], [8.011, 5.58, 8.44], [2.859, 3.557, 5.979], [8.404, 7.239, 6.485], [9.129, 4.498, 12.334], [5.014, 1.647, 7.455], [8.357, 7.031, 10.66], [9.732, 5.745, 13.157], [6.356, 9.006, 6.382], [0.539, 3.223, 8.177], [4.599, 8.04, 8.18], [4.023, 7.355, 14.567], [9.144, 4.645, 10.702], [6.631, 8.824, 10.971], [5.016, 5.669, 6.131], [3.93, 6.607, 8.607], [4.258, 6.838, 16.115], [1.259, 7.355, 9.53], [10.294, 1.289, 14.331], [9.648, 1.973, 6.448], [4.716, 5.544, 7.709], [1.094, 0.566, 10.719], [10.43, 6.488, 9.164], [6.643, 5.344, 6.047], [5.637, 10.237, 8.97], [2.336, 6.854, 8.364], [2.965, 3.714, 7.59], [6.07, 1.26, 8.602], [4.541, 3.576, 11.793], [5.552, 9.766, 15.377], [10.417, 3.417, 6.658], [4.815, 8.59, 6.651], [8.247, 8.456, 11.408], [9.85, 0.458, 8.691], [9.349, 9.531, 10.838], [6.974, 8.971, 15.281], [1.837, 2.107, 12.634], [1.754, 6.952, 10.978], [3.967, 4.629, 5.384], [7.546, 1.38, 7.954], [0.984, 8.976, 9.256], [8.434, 9.281, 15.967], [3.644, 0.997, 6.866], [3.87, 9.921, 6.436], [9.304, 4.615, 6.427], [3.816, 1.096, 11.224], [1.226, 3.705, 5.675], [9.017, 5.917, 9.707], [5.137, 2.146, 11.398], [8.76, 9.914, 6.608], [3.258, 1.998, 5.619], [0.055, 10.129, 9.892], [8.201, 8.273, 12.959], [5.86, 2.162, 9.896], [6.214, 1.654, 18.598], [5.716, 0.869, 15.136], [2.073, 2.758, 8.543], [1.241, 8.463, 16.81], [2.994, 8.275, 22.675], [8.127, 1.547, 17.87], [9.899, 6.716, 18.756], [1.242, 7.16, 22.96], [9.726, 9.047, 15.047], [4.944, 6.443, 13.578], [2.927, 3.932, 18.871], [2.52, 9.277, 19.338], [8.214, 1.698, 20.789], [4.826, 1.741, 20.804], [4.779, 4.35, 20.833], [3.236, 0.352, 20.293], [3.066, 5.48, 20.37], [4.949, 9.75, 20.167], [9.992, -0.752, 24.063], [8.241, 3.345, 24.489], [4.74, 3.344, 24.496], [1.286, 4.292, 20.676], [8.244, 0.539, 24.438], [1.244, 8.599, 24.487], [4.59, 6.943, 20.833], [7.816, -0.233, 18.804], [1.24, 6.873, 20.759], [9.991, 8.275, 22.674], [8.24, 8.597, 24.489], [4.741, 5.788, 24.439], [2.993, 4.495, 24.065], [9.989, 0.498, 22.478], [2.994, -0.756, 24.066], [1.239, 5.789, 24.432], [8.166, 9.492, 20.973], [1.238, 0.54, 24.435], [9.725, 0.353, 20.428], [10.162, 5.558, 20.41], [10.04, 1.383, 18.602], [6.492, -0.754, 24.065], [2.994, 3.025, 22.674], [8.24, 1.909, 22.963], [8.308, 6.583, 20.815], [6.488, 3.026, 22.676], [2.994, 0.498, 22.483], [4.742, 8.596, 24.492], [1.043, 2.94, 19.136], [6.486, 5.749, 22.483], [2.717, 0.993, 15.701], [6.489, 8.277, 22.673], [1.235, 1.415, 20.642], [9.991, 5.747, 22.479], [8.24, 7.16, 22.963], [6.49, 4.494, 24.067], [1.154, 7.929, 18.682], [7.005, 4.28, 19.116], [8.44, 8.253, 19.27], [9.983, 5.008, 16.173], [3.664, 5.178, 17.163], [1.244, 3.347, 24.489], [2.993, 5.748, 22.481], [4.745, 0.539, 24.441], [3.381, 1.422, 18.597], [8.243, 5.786, 24.433], [5.013, 3.232, 19.179], [6.306, 5.811, 20.324], [9.993, 3.023, 22.674], [4.742, 7.158, 22.964], [1.243, 1.909, 22.962], [9.993, 4.495, 24.062], [10.329, 9.232, 19.476], [6.572, 0.371, 20.386], [6.666, 7.376, 19.06], [4.741, 1.908, 22.966], [6.49, 0.5, 22.481], [1.006, 2.899, 17.049], [1.968, 5.244, 16.125], [9.852, 4.071, 19.032], [7.664, 2.001, 14.008], [4.95, 9.844, 16.898], [8.296, 4.851, 17.402], [4.25, 1.376, 16.693], [7.669, 4.228, 13.029], [0.436, 7.047, 14.845], [0.684, 0.261, 16.283], [3.394, 5.563, 11.921], [4.579, 8.12, 18.48], [9.856, 3.04, 12.548], [4.633, 3.392, 16.958], [8.6, 8.381, 17.257], [2.631, 6.519, 18.555], [7.249, 6.414, 13.964], [7.978, 3.065, 16.57], [2.532, 7.174, 14.0], [4.894, 5.527, 18.684], [8.449, 0.414, 16.253]]}, "run_times": ["melt and quench of 2 cells with the learned potential PET-MAD, 64 runs (165 atoms): 2,070 to 5,464 s each on 4 vCPUs (AMD EPYC, Intel Xeon).", "r²SCAN relaxation, 128 runs (165 atoms): 116 to 907 s each on 16 vCPUs (AMD EPYC, Intel Xeon).", "HSE06 single point, 4 runs (165 atoms): 551 to 879 s each on 16 vCPUs (AMD EPYC, Intel Xeon)."]}